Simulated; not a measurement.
{"formula": "Ba6P2NF3", "space_group": "C2/m", "property": "band gap", "method": {"name": "HSE06, without phonons or spin–orbit coupling, but for the values that name the coupling", "program": "dft", "known_error": "In our tests on 150 semiconductors to which it gave 1 to 4 eV, HSE06 missed the measured gap by 0.3 eV on average, and was up to about 1 eV too narrow in ionic ones."}, "notes": ["Coordinates of k are in the reciprocal axes of the conventional cell."], "structure": {"cell": {"a": 7.515, "b": 13.47, "c": 6.945, "beta": 108.73}, "sites": [["Ba", "4i", 0.2416, 0, 0.7617], ["Ba", "8j", 0.2191, 0.1458, 0.2475], ["P", "4g", 0, 0.3269, 0], ["N", "2a", 0, 0, 0], ["F", "2d", 0, 0.5, 0.5], ["F", "4h", 0, 0.1253, 0.5]], "relaxed_in": "r²SCAN+rVV10", "starting_structure": "a calculated one from the Alexandria database"}, "values": {"band_gap_eV": 1.71, "gap_type": "direct", "valence_top_at": "zone-boundary point k = (0, 1, 0)", "conduction_bottom_at": "zone-boundary point k = (0, 1, 0)", "least_direct_gap_eV": 1.71, "band_gap_with_spin_orbit_eV": 1.71}, "ground_state": {"method": "r²SCAN+rVV10", "program": "dft", "energy_above_hull_meV_per_atom": 88, "band_gap_eV": 1.21, "magnetic_order": "none"}, "notes_on_the_results": {"notes": ["Spin–orbit coupling doesn't change the gap in r²SCAN on this structure, and so is taken not to change HSE06's."]}, "run_times": {"this_property": ["HSE06 single point with band energies (12 atoms, 40 k-points, bands at 3 k-points): 23 s on 16 vCPUs (AMD EPYC).", "r²SCAN single point, 2 runs (12 atoms): 8 s (30 k-points) and 21 s (120 k-points) on 4 vCPUs (AMD EPYC).", "r²SCAN single point with band energies (12 atoms, 30 k-points, bands at 76 k-points): 9 s on 16 vCPUs (AMD EPYC).", "r²SCAN single point with band energies (12 atoms, 30 k-points, bands at 15 k-points): 12 s on 4 vCPUs (AMD EPYC).", "r²SCAN+SOC single point with band energies (12 atoms, 30 k-points, with a search for the band edges over many further k-points): 19 s on 16 vCPUs (AMD EPYC).", "Together these used 16 vCPU-minutes.", "Of these, the runs added for a study of the band edges with spin–orbit coupling (methods run: r²SCAN, r²SCAN+SOC) used 10 vCPU-minutes.", "A calculation may also rest on runs that weren't added for it."]}}